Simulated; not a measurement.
{"formula": "LaAg", "space_group": "Pm-3m", "property": "the elastic constants, and the bulk, shear and Young's moduli, in a hybrid", "method": {"name": "small strains in a hybrid, starting from the crystal as relaxed in HSEsol", "program": "dft", "run_in": "HSEsol", "as_run": ["The DFT code strained the relaxed crystal in HSEsol. Its stresses are corrected for a coarse k-mesh by runs of r²SCAN. r²SCAN has next to no gap there, so that correction is rough."], "in_general": "The crystal is strained slightly along each independent direction, in the hybrid that relaxed it and its own magnetic order. Each cell's atoms are relaxed on a coarse k-mesh, and r²SCAN's change of stress on a fine one corrects for that, except in a magnetic or correlated insulator, or where a strain nearly closes r²SCAN's gap. The moduli are Hill's means at 0 K. The DFT code relaxes the crystal and each strained cell's atoms, and gives the stresses. Our own scripts combine them and fit the constants."}, "caution": "Some of these results are doubtful; see the notes after them.", "values": {"bulk_modulus_in_GPa": 57, "shear_modulus_in_GPa": 22, "Young's_modulus_in_GPa": 58}, "structure": {"cell": {"a": 3.789}, "sites": [["La", "1a", 0, 0, 0], ["Ag", "1b", 0.5, 0.5, 0.5]], "relaxed_in": "HSEsol", "starting_structure": "a calculated one from the Materials Project"}, "notes_on_the_results": {"notes": ["The DFT code strained the relaxed crystal in HSEsol. Its stresses are corrected for a coarse k-mesh by runs of r²SCAN. r²SCAN has next to no gap there, so that correction is rough.", "Elastic constants in GPa (atoms relaxed under strains of about 2%): C₁₁ = 79.4, C₁₂ = 45.7, C₄₄ = 26.0.", "A polycrystal, by Hill's mean: bulk modulus 56.9 GPa, shear modulus 21.8 GPa, Young's modulus 58.1 GPa, Poisson's ratio 0.33.", "With 1,372 k-points on the coarse mesh in place of 864, the bulk and shear moduli are 56.9 and 21.4 GPa, and single strains' stiffnesses move by up to 7%.", "Held at the hybrid's lattice and not its own, and with its atoms relaxed, r²SCAN gives a bulk modulus of 60.1 GPa and a shear modulus of 18.3 GPa."], "on_the_method": {"caveats": ["With 1,372 k-points on the coarse mesh in place of 864, the bulk and shear moduli are 56.9 and 21.4 GPa, and single strains' stiffnesses move by up to 7%."]}}, "run_times": {"this_calculation": ["r²SCAN relaxation in a fixed cell for the elastic constants (2 atoms, 22×22×22 k-mesh, 1 step): 15 s on 4 vCPUs (AMD EPYC).", "r²SCAN relaxation in a fixed cell for the elastic constants, 2 runs (2 atoms, 22×22×22 k-mesh, 1 step): 10 to 16 s each on 16 vCPUs (AMD EPYC).", "HSEsol relaxation in a fixed cell for the elastic constants, 2 runs (2 atoms, 864 k-points, 1 step): 39 to 40 s each on 16 vCPUs (AMD EPYC).", "r²SCAN single point for the elastic constants, 6 runs (2 atoms): from 4 s (864 k-points) to 50 s (22×22×22 k-mesh) on 4 vCPUs, summing to 96 s.", "HSEsol single point for the elastic constants, 2 runs (2 atoms, 1,372 k-points): 2.4 to 3.5 min each on 16 vCPUs.", "Together these used 2.2 vCPU-hours."]}}